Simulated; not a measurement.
{"formula": "Na2NiAlF7", "space_group": "Imma", "property": "dielectric response", "method": {"name": "r²SCAN+U (U = 2.4 eV on Ni) finite displacements for the vibrations and the Born charges, by forces and Berry phases, and HSE06 perturbation theory for the electronic permittivity, at 0 K, in its magnetic order", "program": "dft", "known_error": "In our tests of this method on magnetic insulators in which HSE06 gave a value, most of them with a U, the electronic permittivity was typically 5% from the measured one (12 crystals, whose mean errors reached 10%), and the static one typically 7% (15, many measured at room temperature, whose mean errors reached 21%)."}, "notes": ["Perturbation theory here doesn't take r²SCAN with spin, so the electronic permittivity is HSE06's, on the same structure.", "The indices and the reflectance, at normal incidence, hold well below the gap and above the vibrations, and the polarisability is by Clausius and Mossotti's relation. A single permittivity is a mean over directions, and the single index and the reflectance follow from the mean electronic permittivity. The principal indices are listed lowest first, and the birefringence is their spread.", "Tensors have x along a and y in the plane of a and b, and a Born tensor is that of the atom at its site's listed position, with a row for each direction of the field. An element's sites are numbered in the structure's order.", "The listed frequencies are harmonic, at Γ and transverse, with each degenerate set given once. Stability away from Γ wasn't calculated.", "The remaining notes are on the crystal's structure and ground state.", "In our tests on five chlorides and bromides, the gap in r²SCAN with a U was up to 1.5 eV too narrow. We have tested no fluoride, whose gap may be several eV too narrow.", "r²SCAN+U can choose the wrong magnetic order, or give one to a crystal that really has none."], "caution": "Some of these results are doubtful; see the notes after them.", "values": {"static_permittivity": null, "electronic_permittivity": 1.95, "ionic_permittivity": null, "refractive_index": 1.4, "principal_refractive_indices": [1.391, 1.394, 1.402], "birefringence": 0.011, "reflectance_below_the_gap": 0.027, "electronic_polarisability_Å3_per_formula_unit": 7.4, "static_permittivity_tensor": null, "electronic_permittivity_tensor": [[1.97, 0, 0], [0, 1.94, 0], [0, 0, 1.93]], "born_charges_e": [{"site": "Na1", "mean": 1.09, "tensor": [[1.11, 0, 0], [0, 1.06, -0.09], [0, -0.1, 1.09]]}, {"site": "Na2", "mean": 1.12, "tensor": [[1.05, 0, -0.05], [0, 1.12, 0], [-0.07, 0, 1.18]]}, {"site": "Ni", "mean": 2.01, "tensor": [[2.09, 0, -0.05], [0, 1.99, 0], [0.04, 0, 1.95]]}, {"site": "Al", "mean": 2.87, "tensor": [[2.86, 0, 0], [0, 2.99, 0.09], [0, 0.27, 2.77]]}, {"site": "F1", "mean": -1.01, "tensor": [[-1.5, 0, 0], [0, -0.72, 0], [0, 0, -0.83]]}, {"site": "F2", "mean": -1.0, "tensor": [[-0.85, 0, 0], [0, -0.97, 0.12], [0, 0.14, -1.19]]}, {"site": "F3", "mean": -1.02, "tensor": [[-0.98, -0.26, -0.15], [-0.28, -1.13, -0.31], [-0.18, -0.34, -0.95]]}], "infrared_active_frequencies_cm-1": [9, 25, 62, 107, 117, 122, 130, 136, 138, 156, 157, 185, 188, 190, 206, 208, 250, 266, 267, 275, 315, 317, 364, 383, 389, 441, 457, 478, 493, 547, 550, 615, 621, 644], "permittivity_that_each_adds": null, "other_optical_frequencies_cm-1": [56, 97, 102, 133, 136, 148, 152, 153, 165, 184, 192, 223, 240, 256, 290, 294, 330, 332, 343, 343, 412, 414, 433, 465, 503, 569, 598, 623, 639], "highest_polar_longitudinal_frequency_cm-1": 713}, "structure": {"cell": {"a": 7.029, "b": 10.033, "c": 7.324}, "sites": [["Na", "4a", 0, 0, 0], ["Na", "4c", 0.25, 0.25, 0.25], ["Ni", "4d", 0.25, 0.25, 0.75], ["Al", "4b", 0, 0, 0.5], ["F", "4e", 0, 0.25, 0.8735], ["F", "8h", 0, 0.084, 0.2781], ["F", "16j", 0.187, 0.1124, 0.5651]], "relaxed_in": "r²SCAN+U (U = 2.4 eV on Ni)", "starting_structure": "a calculated one from the Materials Project"}, "ground_state": {"method": "r²SCAN+U", "program": "dft", "energy_above_hull_meV_per_atom": 4, "magnetic_order": "antiferromagnetic"}, "notes_on_the_results": {"notes": ["The static permittivity is too unsure to count as a result. A polar vibration, at 9 cm⁻¹, is too near zero to tell whether the crystal would distort, since for such a vibration a real frequency under 27 cm⁻¹ can't be told from an imaginary one. As calculated, the static permittivity would be 8.83 along a, 12.9 along b and 152 along c, with a mean of 58.1. The polar vibrations' mean frequency, weighted by what each adds and taken over inverse squares, is only roughly 10 cm⁻¹.", "The lowest optical vibration's kinetic energy is 94% Na, and the highest one's 58% F and 41% Al.", "The structure's symmetry forbids piezoelectricity.", "For comparison, the crystal was relaxed again and calculated wholly in PBEsol, with a U of 6.2 eV on Ni. Its volume there is 1.4% larger. Its gap on the k-mesh is then 5.53 eV. That gives a mean electronic permittivity of 2.07 and no firm static one, with the lowest vibration at 15 cm⁻¹. That relaxation, and any run in PBEsol with phonons or Berry phases, count in this record's times, but not in its values."]}, "run_times": {"this_property": ["r²SCAN+U finite-difference Γ-point phonons with their ground state (22 atoms, 48 k-points, spin-polarised): 3.8 min on 16 vCPUs (AMD EPYC).", "r²SCAN+U single point with Berry-phase polarisation, 22 runs (22 atoms, 4×4×4 k-mesh, spin-polarised): 9 to 32 s each on 16 vCPUs, summing to 6.5 min.", "HSE06 single point (22 atoms, 2×2×2 k-mesh, spin-polarised): 21 s on 16 vCPUs (AMD EPYC).", "HSE06 DFPT permittivity and Born charges with their ground state (22 atoms, 2×2×2 k-mesh, further k-points of its own for the field's response, spin-polarised): 2.1 min on 16 vCPUs (AMD EPYC).", "PBEsol+U single point (22 atoms, 48 k-points, spin-polarised): 25 s on 4 vCPUs (AMD EPYC).", "PBEsol+U single point (22 atoms, 144 k-points, spin-polarised): 12 s on 16 vCPUs (AMD EPYC).", "PBEsol+U relaxation (22 atoms, 48 k-points, spin-polarised, 6 steps): 14 s on 16 vCPUs (AMD EPYC).", "PBEsol+U single point with band energies, 2 runs (22 atoms, 144 k-points, spin-polarised): 14 s (bands at 38 k-points) and 23 s (bands at 77 k-points) on 16 vCPUs (AMD EPYC).", "PBEsol+U DFPT Γ-point phonons, permittivity and Born charges with their ground state (22 atoms, 45 k-points, further k-points of its own for the field's response, spin-polarised): 1.8 min on 16 vCPUs (Intel Xeon).", "Together these used 4.2 vCPU-hours."]}}